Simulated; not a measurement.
{"formula": "Mn5P", "space_group": "Cmmm", "property": "magnetocrystalline anisotropy and orbital moments", "method": {"name": "r²SCAN with spin–orbit coupling, in the projected form, by second variation, summed by tetrahedra", "program": "dft", "known_error": "On 20 ferromagnetic metals in our tests, given their measured structures and orders, it had the measured easy direction for 16 and the anisotropy constant within a factor of two for 10, but another order can reverse its sign. r²SCAN has no unique form for spins that can tilt. On 60 random magnets with small cells, in the DFT code but with smearing, older PAW data and coarser k-meshes, the spin–orbit part in its multicollinear form, which we trust less, differed from the projected form's by a median of 21%, and had the other sign for 6. In the projected form, second variation came within 10% of self-consistent runs for 56 of the 58 of those that had both."}, "notes": ["These values belong to the calculated collinear order, which may well not be the real one, and another order would have others.", "The anisotropy is for 0 K, and includes the dipolar energy. We haven't tested the orbital moments against measurements.", "The remaining notes are on the crystal's structure and ground state.", "r²SCAN can give a metal moments that are too large, or that the real one lacks, and can choose the wrong order.", "r²SCAN's large moments on Mn made several metals' volumes over 5% too large in our tests."], "caution": "Some of these results are doubtful; see the notes after them.", "structure": {"cell": {"a": 3.855, "b": 10.767, "c": 3.851}, "sites": [["Mn", "2a", 0, 0, 0], ["Mn", "4i", 0, 0.3381, 0], ["Mn", "4j", 0, 0.1626, 0.5], ["P", "2c", 0.5, 0, 0.5]], "relaxed_in": "r²SCAN", "starting_structure": "a calculated one from the Alexandria database"}, "values": {"anisotropy_constant_MJ_per_m3": 0.087, "anisotropy_energy_meV_per_magnetic_atom": 0.0087, "easy_axis": "a", "hard_axis": "b", "direction_is_clear_of_the_k_point_error": false, "spin_magnetisation_T": 0.38, "orbital_moments_μB": {"spins along a": {"Mn1": 0.01, "Mn2": 0.007, "Mn3": 0.009}, "spins along c": {"Mn1": 0.01, "Mn2": 0.009, "Mn3": 0.006}}}, "ground_state": {"method": "r²SCAN", "program": "dft", "energy_above_hull_meV_per_atom": 128, "magnetic_order": "ferrimagnetic", "kind_of_order_is_decided_in_this_method": false}, "notes_on_the_results": {"notes": ["In the calculated order, spins are opposed in half of the Mn1–Mn2 pairs at 2.60 Å and in half of the Mn1–Mn3 pairs at 2.60 Å. An element's sites are numbered as they come in the structure. The real crystal's pattern can be another.", "Spin–orbit coupling is added to the collinear state by second variation. In r²SCAN the spin moments within atomic spheres are Mn1 3.21; Mn2 3.28 and −3.64; Mn3 3.31 and −3.62 μB.", "The easiest direction comes out as a. Spins along c cost 0.0087 meV per magnetic atom more, and along b, the hardest, 0.1497. The barrier between the first two is K = 0.087 MJ/m³, to within about 0.050 from the k-points and how they are summed. K is too near its error, so which direction is easier isn't settled.", "In meV per magnetic atom, the energy along c less that along a is made of +0.0057 from spin–orbit coupling in second variation with smearing, +0.0013 from removing the smearing and +0.0016 from the dipolar fields between the atoms (without a sample's shape). Half the change in each element's spin–orbit energy is Mn +0.0062, P −0.0005. That splits what two elements cause together equally between them, and would add up to the first part if second order were exact.", "Orbital moments are means over a site's atoms, projected on orthogonalised (Löwdin) atomic orbitals, in second variation, and positive where parallel to the atom's spin.", "The anisotropy field 2|K|/M would be 0.58 T and the hardness 0.88, but no field, magnetic hardness or energy product is given as a value, since K's sign isn't settled.", "The dipolar part is summed over the spin density of the run without spin–orbit coupling. It leaves out each atom's field on itself, taking an atom to be all the points that lie nearest to it.", "In its projected form, r²SCAN sees the spin density only along the direction that is being tested, so a tilt of the spins away from that direction has no exchange field.", "The finest k-mesh has 4,800 points. The directions' energies are summed on it by tetrahedra, which have no smearing but converge more slowly with the k-mesh. The density, the spin and orbital moments and the elements' shares have a Gaussian smearing of 0.1 eV. The PAW data and the cutoff, of 528 eV, are the defaults of the DFT code.", "The remaining notes are on the crystal's structure and ground state.", "The magnetic order is undecided, since most of the net moment is that of Mn spins, alone or in chains or layers, on which the other spins' couplings largely cancel, and no order was obtained that differs only in that these alternate.", "A non-collinear magnetic order, of which none was calculated, is likely to be lower.", "In its magnetic order, a distortion shifts atoms by up to 0.09 Å, which is averaged out in the structure that is given."]}, "run_times": {"this_property": ["r²SCAN single point (6 atoms, 600 k-points, spin-polarised): 33 s on 4 vCPUs (Intel Xeon).", "NumPy and SciPy, dipolar sum over the spin density: 3 s on 4 vCPUs (Intel Xeon).", "r²SCAN single point with force-theorem magnetic anisotropy, continued from the converged state (6 atoms, 600 k-points, 4,800-point k-mesh for the non-self-consistent bands, spin-polarised): 4.6 min on 4 vCPUs (Intel Xeon).", "Together these used 21 vCPU-minutes."]}}